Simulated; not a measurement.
{"formula": "Sc2ZrAl5", "space_group": "I4/mmm", "property": "electric field gradients and quadrupole couplings", "method": {"name": "r²SCAN", "program": "dft", "known_error": "In our tests on 74 crystals, none a known magnet or with a U, 83 quadrupole couplings lay typically 10% from the measured ones, but small ones can be far off, and in four salts with nearly degenerate d orbitals Fe's Mössbauer splittings were mostly 1.6 to 3 times too large."}, "notes": ["The gradients are for atoms at rest. Vzz is the tensor's principal value of largest size. A coupling is the size of eQVzz/h, for the isotope's tabulated quadrupole moment Q (Stone, IAEA, INDC(NDS)-0833, 2021). A site's number counts its element's sites in the structure's order.", "The gradients are those of the magnetic state, whose order, uneven filling of the orbitals or slight distortion can give a site a gradient or an asymmetry that the structure's symmetry forbids. Where it makes a site's atoms differ, the largest is given. An NQR line leaves out the hyperfine field of that order, which would split it."], "caution": "Some of these results are doubtful; see the notes after them.", "values": {"sites": {"Sc": {"Vzz_1e21_V_per_m2": -0.68, "asymmetry": 0.0, "isotope": "45Sc", "quadrupole_coupling_size_MHz": 3.63, "highest_NQR_line_MHz": 0.777}, "Zr": {"Vzz_1e21_V_per_m2": -3.16, "asymmetry": 0.0, "isotope": "91Zr", "quadrupole_coupling_size_MHz": 13.4, "highest_NQR_line_MHz": 4.03}, "Al1": {"Vzz_1e21_V_per_m2": 2.69, "asymmetry": 0.0, "Vzz_axis": "along c", "isotope": "27Al", "quadrupole_coupling_size_MHz": 9.55, "highest_NQR_line_MHz": 2.86}, "Al2": {"Vzz_1e21_V_per_m2": 1.98, "asymmetry": 0.84, "Vzz_axis": "at right angles to c", "isotope": "27Al", "quadrupole_coupling_size_MHz": 7.03, "highest_NQR_line_MHz": 1.91}}}, "structure": {"cell": {"a": 4.104, "c": 17.201}, "sites": [["Sc", "4e", 0, 0, 0.2392], ["Zr", "2a", 0, 0, 0], ["Al", "2b", 0, 0, 0.5], ["Al", "8g", 0, 0.5, 0.1228]], "relaxed_in": "r²SCAN", "starting_structure": "a calculated one from the Alexandria database"}, "ground_state": {"method": "r²SCAN", "program": "dft", "energy_above_hull_meV_per_atom": 54, "magnetic_order": "ferromagnetic", "kind_of_order_is_decided_in_this_method": false}, "notes_on_the_results": {"notes": ["By Löwdin's projections, Al1's p orbital along the axis of Vzz holds 0.59 electrons, and the two across it 0.76 each on average; Al2's p orbital along the axis of Vzz holds 0.69 electrons, and the two across it 0.83 each on average. These counts move charge from anions to cations, so they compare only between sites with like neighbours, and to about 0.03 electron. In our tests an imbalance of under 0.2 electron followed the gradient poorly.", "At Sc and Zr, a coarser mesh of k-points may change the gradient by up to a quarter, or by 0.04 × 10²¹ V/m² where it is small.", "Where the asymmetry is near 1, Vzz's sign and axis say little.", "The remaining notes are on the crystal's structure and ground state.", "The magnetic order is undecided, since the lowest states are too close to rank with confidence. DFT often gives a metal weak moments that the real one lacks, so this one's may not be real."]}, "run_times": {"this_property": ["r²SCAN single point with electric field gradients, 2 runs (8 atoms, spin-polarised): 19 s (1,600 k-points) and 28 s (2,700 k-points) on 16 vCPUs (AMD EPYC).", "r²SCAN single point (8 atoms, 576 k-points, spin-polarised): 37 s on 4 vCPUs (Intel Xeon).", "Together these used 15 vCPU-minutes."]}}